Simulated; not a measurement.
{"formula": "Cd4TeSeS2", "space_group": "I-42m", "property": "point defect", "of": {"defect": "F on Te's site"}, "method": {"name": "r²SCAN+rVV10 supercell at one k-point, searched from several starting structures in PBEsol, corrected for its size, and set against HSE06's band edges", "program": "VASP 6.6.1, with our DFT code for the band edges and the permittivity, and pydefect 0.10.1 for the correction", "known_error": "Twenty donors' levels were 0.15 eV from measured ones on average, but the seven deeper than 0.1 eV were 0.4 off and the worst 1.4; formation energies were 0.5 eV off for Schottky and Frenkel pairs, nearly all in halides, and a like calculation of neutral oxygen vacancies was 0.8 eV off."}, "notes": ["Charges from +1 to −1 were calculated, in a supercell of 48 atoms whose images lie 11.4 Å apart. There, at one mean-value k-point, away from Γ, VASP relaxed twelve defect structures with PBEsol, and then, with r²SCAN+rVV10, the best at each charge that the defect held. A relaxation stops, often at its first step in the second functional, once it is predicted to gain under 4 meV more in the first or 8 meV in the second, and that gain is counted. One that runs out of steps may have up to 50 meV left. The size correction (after Kumagai and Oba) uses a static permittivity of 9.8.", "Only the nearest neighbours are listed, so longer bonds may be left out.", "The remaining notes are on the crystal's structure and ground state.", "Without spin–orbit coupling, a narrow gap in r²SCAN+rVV10 of a compound of Sb, Te, Hg or Tl can be too wide as well as too narrow.", "With spin–orbit coupling a gap in r²SCAN+rVV10 is usually too narrow, so it needn't be nearer the real one than the gap without."], "values": {"host_band_gap_eV": 1.59, "stable_charges": [1, -1], "transition_levels": [{"charges": "+1/-1", "above_valence_band_eV": 1.45, "below_conduction_band_eV": 0.15}], "formation_energy_with_fermi_level_at_valence_band_top_eV": {"+1": -0.13, "-1": 2.76}, "formation_energy_with_fermi_level_in_mid_gap_eV": 0.67, "growth_for_these_energies": {"favours_the_defect": "most", "chemical_potentials_from_elements_at_0_K_eV": {"F": -3.79, "Te": -1.03}, "in_equilibrium_with": ["the phases into which the crystal would decompose, in its place", "elemental Cd", "solid CdTe from the Materials Project", "solid CdF₂ from the Materials Project"]}}, "structure": {"cell": {"a": 6.09, "c": 12.104}, "sites": [["Cd", "8i", 0.2392, 0.2392, 0.3644], ["Te", "2a", 0, 0, 0], ["Se", "2b", 0, 0, 0.5], ["S", "4d", 0, 0.5, 0.25]], "relaxed_in": "r²SCAN+rVV10", "starting_structure": "a calculated one from the Alexandria database"}, "ground_state": {"method": "r²SCAN+rVV10", "program": "our DFT code", "energy_above_hull_meV_per_atom": 24, "magnetic_order": "none"}, "notes_on_the_results": {"notes": ["Aligned by the mean electrostatic potential, HSE06's valence-band top lies 0.28 eV below r²SCAN+rVV10's, and its conduction-band bottom 0.23 eV above r²SCAN+rVV10's, whose gap is 1.08 eV with the supercell's settings. These values leave out spin–orbit coupling, which narrows the ground state's gap by 0.14 eV. Unless it is said below, a deep level stays put while those edges move, so its depth changes by that edge's shift.", "The level (+1/−1) takes more than one electron at once (negative U), and there the charge 0 lies 0.13 eV higher by a hydrogen-like estimate.", "At a charge of +1, it has 3 Cd at 2.37 to 2.40 Å, where Te had 4 Cd at 2.78 Å (of which 1 Cd is now 3.62 Å away), and lies 0.5 Å off the site. At a charge of −1, it has 2 Cd at 2.21 Å, where Te had 4 Cd at 2.78 Å (of which 2 Cd are now 3.04 to 3.09 Å away), and lies 1.2 Å off the site, and 2 Cd atoms have moved 0.9 Å towards the defect's site.", "These energies put the crystal 24 meV per atom above its competing phases of other formulas, which is within the functional's error, so it is taken as level with them, which narrows the chemical potentials' range or fixes them.", "F₂ is taken as no richer than at 1000 K and 1 bar, and all else is at 0 K. With the Fermi level less than 0.13 eV above the valence-band top its energy is below zero, so it would form until it had pushed the Fermi level back."]}, "run_times": {"this_property": ["Our DFT code, r²SCAN single point, 2 runs (8 atoms): 6 s (75 k-points) and 24 s (200 k-points) on 4 vCPUs.", "Our DFT code, r²SCAN single point with band energies, 3 runs (8 atoms, 75 k-points): from 10 s (bands at 4 k-points) to 15 s (bands at 3 k-points) on 4 vCPUs (Intel Xeon), summing to 36 s.", "Our DFT code, HSE06 single point (8 atoms, 75 k-points): 44 s on 16 vCPUs (AMD EPYC).", "Our DFT code, r²SCAN DFPT Γ-point phonons, permittivity and Born charges with their ground state (8 atoms, 5×5×5 k-mesh, 8×8×8 k-mesh for the density and further k-points of its own for the field's response): 2.3 min on 16 vCPUs (AMD EPYC).", "pydefect, finite-size charge corrections, 13 runs: 2 to 4 s each on 4 vCPUs (AMD EPYC), summing to 39 s.", "Its runs, timed or not, include those on the perfect crystal, and any on an element, but not those behind its hull of competing phases."]}}